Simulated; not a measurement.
{"formula": "SnTe", "space_group": "Pnma", "property": "Mössbauer parameters", "of": {"nucleus": "119Sn"}, "method": {"name": "r²SCAN+rVV10", "program": "dft", "known_error": "In our tests its isomer shifts missed 27 measured ones by 0.12 mm/s on average, and its splittings were typically a quarter off, and too large for tin(II)."}, "notes": ["The parameters are for atoms at rest. The splitting has the sign of eQVzz, for the excited nucleus's tabulated quadrupole moment Q of −132 mb (Stone, IAEA, INDC(NDS)-0833, 2021).", "The isomer shift is against CaSnO₃ or SnO₂, from the density at the nucleus by a straight line that is fitted to measured shifts. How well it ranks similar crystals hasn't been tested.", "Spin–orbit coupling is left out, which can move the gradients at and beside Sn and Te. In our tests it moved some heavy elements' by next to nothing, and Bi's in Bi₂Se₃ by over half."], "caution": "The crystal's structure or ground state is in some doubt; see the notes after the results.", "values": {"sites": {"Sn": {"isomer_shift_mm_per_s": 3.27, "quadrupole_splitting_mm_per_s": 0.74, "Vzz_1e21_V_per_m2": -8.86, "asymmetry": 0.25, "Vzz_axis": "at 40° to its shortest bond (to Te)"}}}, "structure": {"cell": {"a": 12.255, "b": 4.429, "c": 4.748}, "sites": [["Sn", "4c", 0.12, 0.25, 0.0922], ["Te", "4c", 0.358, 0.25, 0.0112]], "relaxed_in": "r²SCAN+rVV10", "starting_structure": "a calculated one from the Open Quantum Materials Database"}, "ground_state": {"method": "r²SCAN+rVV10", "program": "dft", "energy_above_hull_meV_per_atom": 13, "magnetic_order": "none"}, "notes_on_the_results": {"notes": ["By Löwdin's projections, Sn's valence shell holds 1.83 s and 2.02 p electrons, of which the p orbital along the axis of Vzz holds 0.75 electrons, and the two across it 0.63 each on average. These counts move charge from anions to cations, so they compare only between sites with like neighbours, and to about 0.03 electron. So small an imbalance says little about the gradient. In a few test crystals an s electron was worth about +3.6 mm/s of shift, and a p electron −0.4.", "The remaining notes are on the crystal's structure and ground state.", "The crystal lies 13 meV per atom above another structure of this formula, a measured one (COD 4031692) in space group Fm-3m.", "In r²SCAN+rVV10, a gap as narrow as this crystal's is often half the real one, or less."]}, "run_times": {"this_property": ["r²SCAN+rVV10 single point with electric field gradients (8 atoms, 168 k-points): 14 s on 4 vCPUs (AMD EPYC).", "r²SCAN+rVV10 single point (8 atoms, 168 k-points): 10 s on 4 vCPUs (AMD EPYC).", "Together these used 96 vCPU-seconds."]}}